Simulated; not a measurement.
{"formula": "Rh2MnIn", "space_group": "P4/mmm", "property": "orbital make-up of the electronic states", "method": {"name": "r²SCAN, with Löwdin's projections of the states", "program": "our DFT code", "known_error": "In our tests on 61 crystals, our DFT code and VASP agreed within 0.05 eV on a centre and 1 point on a share nine times in ten, but another choice of orbitals often changes a share by 10 to 60% of itself, and typically moves a centre by 0.1 eV, or by 0.3 for an early metal's d and 0.7 for a metal's p."}, "notes": ["Our DFT code projects the states on free atoms' orbitals, made orthogonal by Löwdin's method, and our own script averages over energy, so counts and shares are approximate.", "A shell's centre is the mean energy of the middle 80% of its filled states, over all its element's atoms, and its marks are the means around their 10% and 90% points. Its count includes its share of the bonds, so a formally empty shell has one too.", "Energies are from the Fermi level, and states are counted down to −12 eV, or −17 for In 5s and In 5p. A shell may have gaps between its marks, so its centre is a mean and needn't be a level. Weight in a distant band can pull a mark far out, and the centre too.", "Densities of states are of both spins, and are converged to about 5%, except beside narrow peaks and in dips. Those at the Fermi level are averaged over about 0.1 eV, so beside a steep edge they take in its tail.", "The rest of the states lies in shells that aren't named, such as most elements' outer s, or in no orbital, as between the atoms. Most metals' empty p shells aren't projected on, so their neighbours' counts and shares take in part of that weight.", "These states are calculated without spin–orbit coupling, which would split In 5p.", "The remaining notes are on the crystal's structure and ground state.", "r²SCAN can give a metal moments that are too large, or that the real one lacks, and can choose the wrong order."], "values": {"filled_shells": {"Rh 4d": {"electrons_per_atom": 8.5, "centre_eV": -2.2, "lower_mark_eV": -4.2, "upper_mark_eV": -0.7}, "Mn 3d": {"electrons_per_atom": 5.4, "centre_eV": -2.79, "lower_mark_eV": -4.3, "upper_mark_eV": -1.1}, "In 5s": {"electrons_per_atom": 1.1, "centre_eV": -6.63, "lower_mark_eV": -8.4, "upper_mark_eV": -3.0}, "In 5p": {"electrons_per_atom": 2.2, "centre_eV": -3.59, "lower_mark_eV": -6.3, "upper_mark_eV": -1.1}}, "states_at_the_fermi_level_per_eV_per_atom": 0.38, "mean_states_per_eV_per_atom_in_ranges_from_the_fermi_level": {"−1.5 to 0 eV": 1.15, "−0.3 to 0 eV": 0.66, "0 to 0.3 eV": 0.27, "0 to 1.5 eV": 0.34}, "shares_at_the_fermi_level_percent": {"Rh 4d": 58, "Mn 3d": 20, "In 5p": 9, "In 5s": 2, "the rest": 11}, "states_at_the_fermi_level_per_eV_per_atom_of_its_element": {"Rh 4d": 0.44, "Mn 3d": 0.31, "In 5s": 0.032, "In 5p": 0.14}}, "structure": {"cell": {"a": 4.402, "c": 3.163}, "sites": [["Rh", "2e", 0, 0.5, 0.5], ["Mn", "1a", 0, 0, 0], ["In", "1c", 0.5, 0.5, 0]], "relaxed_in": "r²SCAN", "starting_structure": "a calculated one from the Open Quantum Materials Database"}, "ground_state": {"method": "r²SCAN", "program": "our DFT code", "energy_above_hull_meV_per_atom": 24, "magnetic_order": "ferromagnetic"}, "repeats": [{"of": "the analysis of the shells", "report": ["Our own script projected VASP's r²SCAN states of our DFT code's structure on free atoms' orbitals, made orthogonal by Löwdin's method, so counts and shares are approximate.", "Filled states per atom, of the shells that this analysis covers, with their centre, and in brackets their mean energies around the 10% and the 90% mark: Rh 4d, 8.5 electrons at −2.21 eV (−4.17 to −0.73); Mn 3d, 5.4 electrons at −2.80 eV (−4.32 to −1.07); In 5s, 1.0 electrons at −6.62 eV (−8.37 to −2.95); In 5p, 2.2 electrons at −3.61 eV (−6.38 to −1.13).", "Energies are from the Fermi level, and states are counted down to −12 eV, or −17 for In 5s and In 5p. A shell may have gaps between its marks, and a little weight in a distant band can pull either one far out."]}, {"of": "the analysis of the Fermi level", "report": ["Our own script projected VASP's r²SCAN states of our DFT code's structure on free atoms' orbitals, made orthogonal by Löwdin's method, so counts and shares are approximate.", "States at the Fermi level, per eV and per atom of each element: Rh 4d 0.434, Mn 3d 0.307, In 5s 0.033 and In 5p 0.139. So the states there are 57% Rh 4d, 20% Mn 3d, 2% In 5s, 9% In 5p and 11% in other orbitals.", "All the states, of both spins, per eV and atom: 0.379 at the Fermi level. Below it they average 0.663 over 0.3 eV and 1.152 over 1.5 eV, and above it 0.273 and 0.338.", "Within 1.5 eV of the Fermi level, and averaged over about 0.1 eV, that density is highest (2.09) at the lower end of that range. It is lowest (0.20) at +0.45 eV."]}], "notes_on_the_results": {"notes": ["Within 1.5 eV of the Fermi level the density of states, per eV and atom and averaged over about 0.1 eV, is highest (2.10) at the lower end of that range. Within 1.5 eV of the Fermi level it is lowest (0.20) at +0.45 eV.", "The remaining notes are on the crystal's structure and ground state.", "The crystal lies 24 meV per atom above another structure of this formula, one from the Materials Project in space group Fm-3m."]}, "run_times": {"this_property": ["Our DFT code, r²SCAN single point with density of states (4 atoms, 704 k-points, 4,725-point k-mesh for the density of states, spin-polarised): 91 s on 4 vCPUs (Intel Xeon)."]}}